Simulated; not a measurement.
{"formula": "La3CoIn3Ge2", "space_group": "P-62m", "property": "plasma frequency and Fermi velocity", "method": {"name": "r²SCAN", "program": "The DFT code and BoltzTraP2 26.3.1", "known_error": "In our tests on 28 metals, its plasma frequencies missed the measured ones by 13% in the median and were mostly too high, most of all in the magnets Fe and FeSn, at 1.7 and 2.6 times the measured."}, "notes": ["BoltzTraP2 interpolated the bands from 60 irreducible k-points. The sums over the Fermi surface are at 300 K, without spin–orbit coupling. The plasma frequency is Drude's, unscreened. All electrons are taken to have one mean free path λ, which isn't calculated. Correlations that make electrons heavier are left out.", "These are the figures of the magnetic order that is given, and can change much with that order.", "The remaining notes are on the crystal's structure and ground state.", "r²SCAN puts the magnetic metals Cr, Fe and Co too low in energy beside many of their compounds, so one that has been made can seem unstable, most of all where that element is among its competing phases.", "r²SCAN can give a metal moments that are too large, or that the real one lacks, and can choose the wrong order."], "structure": {"cell": {"a": 7.553, "c": 4.447}, "sites": [["La", "3f", 0.3998, 0, 0], ["Co", "1a", 0, 0, 0], ["In", "3g", 0.7654, 0, 0.5], ["Ge", "2d", "1/3", "2/3", 0.5]], "relaxed_in": "r²SCAN", "starting_structure": "a calculated one from the Alexandria database"}, "values": {"plasma_frequency_eV": 1.91, "rms_fermi_velocity_1e5_m_per_s": 3.26, "resistivity_times_mean_free_path_1e-16_ohm_m2": 46.8, "lowest_plasma_frequency_eV": 1.79, "highest_plasma_frequency_eV": 2.14, "resistivity_times_mean_free_path_along_best_axis_1e-16_ohm_m2": 37.1, "resistivity_times_mean_free_path_along_worst_axis_1e-16_ohm_m2": 53.8}, "ground_state": {"method": "r²SCAN", "program": "dft", "energy_above_hull_meV_per_atom": 27, "magnetic_order": "antiferromagnetic"}, "notes_on_the_results": {"notes": ["The plasma frequency is 1.79 eV in the ab plane and 2.14 along c, with a root mean square of 1.91. On their own k-mesh, these sums have 0.32 states per eV and atom at the Fermi level.", "The resistivity times λ is 53.8 × 10⁻¹⁶ Ω m² in the ab plane and 37.1 along c, with a harmonic mean of 46.8."]}, "run_times": {"this_property": ["r²SCAN single point with band energies, 3 runs (18 atoms, 294 k-points, spin-polarised): from 44 s (bands at 28 k-points) to 3.8 min (bands at 320 k-points) on 16 vCPUs (AMD EPYC), summing to 5.6 min.", "BoltzTraP2, band interpolation and Boltzmann transport, 2 runs (18 atoms): 4 s (18 bands, 28 irreducible k-points) and 4 s (20 bands, 60 irreducible k-points) on 4 vCPUs (AMD EPYC).", "Together these used 90 vCPU-minutes."]}}